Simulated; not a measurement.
{"formula": "Cs10Te4S", "space_group": "I4/m", "property": "orbital make-up of the electronic states", "method": {"name": "r²SCAN+rVV10, with Löwdin's projections of the states", "program": "our DFT code", "known_error": "In our tests on 61 crystals, our DFT code and VASP agreed within 0.05 eV on a centre and 1 point on a share nine times in ten, but another choice of orbitals often changes a share by 10 to 60% of itself, and typically moves a centre by 0.1 eV, or by 0.3 for an early metal's d and 0.7 for a metal's p."}, "notes": ["Our DFT code projects the states on free atoms' orbitals, made orthogonal by Löwdin's method, and our own script averages over energy, so counts and shares are approximate.", "A shell's centre is the mean energy of the middle 80% of its filled states, over all its element's atoms, and its marks are the means around their 10% and 90% points. Its count includes its share of the bonds, so a formally empty shell has one too.", "Energies are from the valence-band top, and states are counted down to −17 eV. A shell may have gaps between its marks, so its centre is a mean and needn't be a level. Weight in a distant band can pull a mark far out, and the centre too.", "The shares of the highest filled and the lowest empty state are means over any states that are degenerate with them. Those within 0.3 eV can differ, since a flatter band nearby can outweigh that state.", "The empty d shell of Cs isn't projected on, so the other atoms' shares take in part of that weight.", "These states are calculated without spin–orbit coupling, which would split Cs 5p and Te 5p.", "The remaining notes are on the crystal's structure and ground state.", "The gap in r²SCAN+rVV10 is typically 20 to 30% too narrow, by our tests.", "With spin–orbit coupling a gap in r²SCAN+rVV10 is usually too narrow, so it needn't be nearer the real one than the gap without."], "caution": "Some of these results are doubtful; see the notes after them.", "values": {"filled_shells": {"Cs 5p": {"electrons_per_atom": 6.0, "centre_eV": -8.53, "lower_mark_eV": -9.0, "upper_mark_eV": -8.1}, "Te 5s": {"electrons_per_atom": 1.8, "centre_eV": -8.8, "lower_mark_eV": -9.5, "upper_mark_eV": -8.0}, "Te 5p": {"electrons_per_atom": 5.4, "centre_eV": -0.29, "lower_mark_eV": -0.6, "upper_mark_eV": -0.1}, "S 3p": {"electrons_per_atom": 5.4, "centre_eV": -0.3, "lower_mark_eV": -0.6, "upper_mark_eV": -0.1}}, "shares_within_0.3_eV_of_the_valence_band_top_percent": {"Te 5p": 75, "S 3p": 17, "the rest": 8}, "shares_within_0.3_eV_of_the_conduction_band_bottom_percent": {"Te 5s": 12, "Te 5p": 3, "the rest": 84}, "shares_of_the_highest_filled_state_percent": {"Te 5p": 73, "S 3p": 22, "the rest": 5}, "shares_of_the_lowest_empty_state_percent": {"Te 5s": 13, "the rest": 87}}, "structure": {"cell": {"a": 13.737, "c": 8.715}, "sites": [["Cs", "4d", 0, 0.5, 0.25], ["Cs", "16i", 0.0948, 0.1906, 0.2363], ["Te", "8h", 0.2039, 0.3986, 0], ["S", "2a", 0, 0, 0]], "relaxed_in": "r²SCAN+rVV10", "starting_structure": "a calculated one from the Alexandria database"}, "ground_state": {"method": "r²SCAN+rVV10", "program": "our DFT code", "energy_above_hull_meV_per_atom": 27, "magnetic_order": "none"}, "notes_on_the_results": {"notes": ["The highest energy at which Cs 5p holds most of the states is −7.92 eV, and the next band begins 7.20 eV above that.", "The rest of the states lies in shells that aren't named, such as most elements' outer s, or in no orbital, as between the atoms. At the conduction-band bottom it is so large that the named shells are a poor description. Most metals' empty p shells aren't projected on, so their neighbours' counts and shares take in part of that weight."]}, "run_times": {"this_property": ["Our DFT code, r²SCAN+rVV10 single point with density of states (15 atoms, 4×4×4 k-mesh, 8×8×8 k-mesh for the density of states): 2.6 min on 16 vCPUs (Intel Xeon)."]}}